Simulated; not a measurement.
{"property": "XPS core-level shifts at a defect", "host": "β-Si₃N₄", "formula": "Si3N4", "space_group": "P6_3/m", "defect": "a vacancy of N next to a vacancy of Si", "symbol": "v_N–v_Si(-1)", "charge": -1, "series": ["Core-level shifts of the host's atoms around native defects in β-Si₃N₄"], "method": "Every value is calculated by DFT, and not measured, in the plane-wave PAW program VASP 6.6.1. The cell has 168 sites, on a lattice from r²SCAN in our DFT code, with one mean-value k-point, a cutoff of 410 eV and the PAW files N and Si_GW. The start is the lowest state of this charge in an earlier search of many sites, shapes and spins, in r²SCAN and HSE06. Its relaxation is in the meta-GGA r²SCAN, as a closed shell. That state's bonds, charges and core levels are used to choose at most three atoms, within 5.5 Å of the defect. On that structure, r²SCAN, the screened hybrid HSE06 and the GGA PBEsol give each one's binding energy as the difference of two total energies (ΔSCF), without and with a whole core hole. Its electron leaves the cell, the valence electrons relax, and the atoms and the other core electrons are held. The hole has no spin, and there is no spin–orbit coupling. Such an energy holds a constant of the PAW file, so only its shift is given, from a reference in the same supercell. Our own code aligns each cell with the perfect one by its far atoms' core levels, and takes out the potential of a charged defect's images, as Kumagai and Oba's point charges (Phys. Rev. B 89, 195205) in the crystal's calculated static permittivity. Bader charges are from critic2, with the smooth valence density summed in the whole density's basins, so they can differ from all-electron ones. The warm-ups start from neutral atoms' density, which in a charged cell draws a harmless warning from VASP's mixer (BRMIX).", "definitions": "A positive shift is to a higher binding energy. It's that between two peaks of one sample, with one Fermi level, in the limit of few defects. A defect that moves the Fermi level also moves all the peaks together, which isn't counted. A charged defect's own potential is counted, with no screening by free carriers or by a nearby defect of the other sign. The initial-state part is from the Kohn–Sham core level in the ground state, and the screening part is the rest, which is negative where the electrons screen the hole better than at the reference. The final state is the one that an SCF with a closed shell reached, and there are no satellites, widths or intensities. Few atoms lie beside a dilute defect, so a shift doesn't show that its peak could be seen. A small v is a vacancy.", "lab_check": "This method missed its lab check, whose mark was a mean miss of 25%. On 36 shifts of a host's atom with one or two known bonds changed, r²SCAN's mean miss was 0.63 eV, or 56% of the measured shifts' mean size (59% in HSE06 and 52% in PBEsol). Of the 34 that were measured at 0.3 eV or more, it gave 33 the right sign and 1 almost no shift, but it gave the smaller shift of Si–H in silicon the wrong sign. All are lines of O, C, Si, Ge or As, so no metal's line was checked, and none was measured at a lone defect in a bulk crystal. They are of the same bond at a surface, at an interface or in a film, where its strain, screening and charge differ. Our shift was too large in 13 of the 14 where our defect was charged (mostly O–H), and too small in 15 of the 22 where it was neutral. On 6 shifts between two forms of a guest, mostly in heavily doped or implanted samples, r²SCAN's mean miss was 2.55 eV (89%), with every sign right. Most of that miss is from two shifts in SiO₂ between forms of opposite charge, which it made about 2.5 times too large.", "known_error": "In our tests in r²SCAN, a cell about twice as large moved 35 shifts at 16 charged defects by a mean 0.02 eV (1.5% of their mean size) and at most 0.08, and 12 shifts at 6 neutral ones by a mean 0.04 eV (6%) and at most 0.15, at a deep defect in silicon. A cutoff of 600 eV with harder PAW files for the light elements moved 20 shifts by a mean 0.01 eV (0.7%). Like atoms' core levels in the perfect cells differ by up to 0.04 eV, and mostly by under 0.01, so a shift of under 0.1 eV means little. Searching 61 defects again, with three times the random moves, found a lower state at 7 of their 183 stable charges (4%).", "notes": ["Any electrons in the empty site are counted in its neighbours' Bader charges, and can be shared out unevenly among like atoms, so only their sum is reliable.", "In our tests on a few gas molecules, the frozen core of this PAW file for Si made Si 2p shifts about 10% larger than all-electron ΔSCF's in PySCF with bonds to F or Cl, and about 20% with bonds to O."], "lines": [{"line": "N 1s", "atom": "N1", "which": "part of the defect itself, on no site of N's own or sharing one", "neighbours_in_r²SCAN": "1 N at 1.52 Å and 2 Si at 1.72 to 1.76 Å", "Bader_charge_in_r²SCAN_e": -1.5, "against": "the mean line of N's sites in the perfect crystal", "shift_eV": {"r²SCAN": 0.56, "HSE06": 0.61, "PBEsol": 0.55}, "agreement_between_methods": "The three methods agree on the sign. They span 0.06 eV, or 10% of their mean size.", "parts_in_r²SCAN_eV": {"initial_state": 0.64, "screening": -0.08}, "alignment_and_images_included_in_r²SCAN_eV": -0.57, "reference_sites_in_r²SCAN": [{"share": 0.75, "neighbours": "3 Si at 1.73 to 1.74 Å", "Bader_charge_e": -2.31, "shift_from_the_mean_eV": 0.1}, {"share": 0.25, "neighbours": "3 Si at 1.73 Å", "Bader_charge_e": -2.31, "shift_from_the_mean_eV": -0.3}]}, {"line": "Si 2p", "atom": "Si4", "which": "the Si whose bonds the defect changes most, or one of several such, which is on or near a site of its own, 1.6 Å from the nearest part of the defect", "neighbours_in_r²SCAN": "3 N at 1.76 to 1.78 Å", "Bader_charge_in_r²SCAN_e": 2.23, "against": "the line of Si in the perfect crystal", "shift_eV": {"r²SCAN": -0.78, "HSE06": -0.72, "PBEsol": -0.71}, "agreement_between_methods": "The three methods agree on the sign. They span 0.07 eV, or 10% of their mean size.", "parts_in_r²SCAN_eV": {"initial_state": -0.29, "screening": -0.49}, "alignment_and_images_included_in_r²SCAN_eV": -0.57, "reference_sites_in_r²SCAN": [{"neighbours": "4 N at 1.73 to 1.74 Å", "Bader_charge_e": 3.08}]}, {"line": "N 1s", "atom": "N8", "which": "of the N at and around the defect, the one with the largest initial-state shift, which is on or near a site of its own, 1.8 Å from the nearest part of the defect", "neighbours_in_r²SCAN": "2 Si at 1.63 Å", "Bader_charge_in_r²SCAN_e": -2.23, "against": "the line of N on the same kind of site in the perfect crystal", "shift_eV": {"r²SCAN": -3.04, "HSE06": -3.07, "PBEsol": -2.91}, "shift_from_the_mean_line_of_all_its_sites_eV": {"r²SCAN": -2.94, "HSE06": -2.97, "PBEsol": -2.81}, "agreement_between_methods": "The three methods agree on the sign. They span 0.16 eV, or 5% of their mean size.", "parts_in_r²SCAN_eV": {"initial_state": -2.83, "screening": -0.21}, "alignment_and_images_included_in_r²SCAN_eV": -0.57, "reference_sites_in_r²SCAN": [{"is_this_atom's": true, "share": 0.75, "neighbours": "3 Si at 1.73 to 1.74 Å", "Bader_charge_e": -2.31, "shift_from_the_mean_eV": 0.1}, {"share": 0.25, "neighbours": "3 Si at 1.73 Å", "Bader_charge_e": -2.31, "shift_from_the_mean_eV": -0.3}]}], "structure_in_r²SCAN": {"shape": "One N lies between the sites, with 1 N at 1.52 Å and 2 Si at 1.72 to 1.76 Å. A 4-fold site of Si is empty, 2.74 Å from the N. A 3-fold site of N is empty, 1.04 Å from the N. A 3-fold site of N is empty, 3.77 Å from the N. Of the host's other atoms, these have drawn together: Si–N from 3.11 to 1.79 Å. Of the host's other atoms, these have drawn apart: N–Si from 1.73 to 2.60 Å. The empty site of N is of kind 2 of 2, which has 3 Si at 1.73 Å in the perfect crystal. The empty site of N is of kind 1 of 2, which has 3 Si at 1.73 to 1.74 Å in the perfect crystal.", "largest_force_eV_per_Å": 0.02, "triplet_above_the_closed_shell_at_this_structure_and_k_point_eV": 3.47, "nearest_and_most_shifted_atoms": {"columns": "atom, x, y and z (Å from the defect's middle), Bader charge (e), and initial-state shift (eV; N 1s and Si 2p) from its own site in the perfect crystal, or for one of the defect's own atoms from its reference", "rows": ["N1 0.614 1.696 -0.369 -1.50 +0.64", "N2 1.339 3.031 -0.364 -1.56 +0.97", "Si3 -2.051 -2.398 1.184 +2.36 -0.29", "Si4 -0.157 -1.077 2.455 +2.23 -0.29", "Si5 1.830 0.476 -0.374 +3.06 -0.26", "Si6 -1.133 1.943 -0.369 +3.07 -0.20", "N7 1.748 -1.317 -0.356 -2.28 -0.23", "N8 -0.877 -1.372 -1.869 -2.23 -2.83", "N9 -2.446 0.784 -0.346 -2.29 -0.11", "N10 -2.059 -3.366 -0.285 -2.29 -0.48", "N11 -1.301 2.805 -1.858 -2.31 -0.56", "N12 -1.305 2.803 1.127 -2.32 -0.52", "N13 0.137 0.672 2.393 -2.29 +0.00", "N14 2.678 0.824 1.110 -2.31 -0.58", "N15 2.690 0.840 -1.843 -2.31 -0.61", "N16 -3.514 -1.421 1.105 -2.30 -0.25", "Si17 -0.044 -0.971 -3.208 +3.08 -1.51", "Si18 -2.123 -2.421 -1.786 +3.07 -1.43", "N19 1.588 -1.646 -3.276 -2.32 -0.70", "N20 -3.592 -1.454 -1.777 -2.31 -0.73", "N21 -2.217 -3.441 -3.244 -2.32 -0.72", "N22 -0.800 -1.470 -4.735 -2.32 -0.78"]}, "primitive_cell_Å": ["0.0000 0.0000 -2.9061", "3.8027 -6.5865 0.0000", "-7.6055 0.0000 0.0000"], "supercell_matrix": [[0, 2, 1], [0, 1, -1], [-4, -1, 0]], "nearest_image_Å": 13.2}, "run_times": ["r²SCAN relaxation in VASP, with core levels and a triplet's single point (166 atoms): 1,039 s on 16 vCPUs (AMD EPYC).", "r²SCAN relaxation of the perfect cell in VASP, with core levels and Bader charges (168 atoms): 447 s on 16 vCPUs (AMD EPYC).", "r²SCAN single point in VASP, and its Bader charges in critic2, 2 runs (166 to 168 atoms): 265 to 287 s each on 16 vCPUs (AMD EPYC).", "r²SCAN single points without a core hole and with each, in VASP, from a semilocal warm-up, 3 runs (166 to 168 atoms): 382 to 740 s each on 16 vCPUs (AMD EPYC, Intel Xeon).", "HSE06 single point without a core hole, in VASP, from a semilocal warm-up, 2 runs (166 to 168 atoms): 684 to 1,041 s each on 16 vCPUs (AMD EPYC, Intel Xeon).", "HSE06 single point with a core hole, in VASP, from a semilocal warm-up, 6 runs (166 to 168 atoms): 681 to 1,205 s each on 16 vCPUs (AMD EPYC, Intel Xeon).", "PBEsol single points without a core hole and with each, in VASP, from a semilocal warm-up, 3 runs (166 to 168 atoms): 148 to 351 s each on 16 vCPUs (Intel Xeon).", "PBEsol single point without a core hole, in VASP, from a semilocal warm-up (168 atoms): 168 s on 16 vCPUs (AMD EPYC)."]}